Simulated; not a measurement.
{"title": "The residual resistivity of Ta (bcc) with Pd on sites of Ta, 3.0 for each 100 of all its sites", "composition, at.%": {"Ta": 97.0, "Pd": 3.0}, "the perfect crystal": "Ta (bcc), Im-3m (229)", "series": ["The residual resistivity of Ta (bcc) with Pd on sites of Ta", "The residual resistivity of Ta (bcc) with defects, about 3 for each 100 of all the crystal's sites", "The residual resistivity of metals with Pd on sites of the host, about 3 for each 100 of all the crystal's sites"], "method": "The Kubo–Greenwood formula, summed by our own script on the levels and velocities of plane-wave PAW DFT in VASP 6.6.1, in r²SCAN, PBEsol and LDA, all on structures that PBEsol relaxed at 400 eV on 2×2×2 k-points. Each method has one self-consistent run on each cell, on 8 other inequivalent k-points, at 400 eV, with a Gaussian smearing of 0.1 eV and the PBE PAW datasets Pd and Ta. These cells have no spin, since PBEsol, begun with parallel moments, had kept none over 0.15 μB by the end of its relaxation, though its iterations can lose weak ones. A periodic cell conducts perfectly by itself, so each one's conductivity, as a mean over directions, was summed with an added scattering rate η of 0.1 to 0.5 eV (a Lorentzian's half width), and fitted to 1/(ρ + aη) + cη. The result is the cells' mean ρ, and the extrapolation is our own. The atoms are at rest, so it leaves out phonons, as well as grain boundaries, surfaces, spin–orbit coupling and localisation beyond the cell.", "structures found by": "Three supercells of different shapes each had 200 Ta sites. In each, 6 random Ta atoms were replaced by Pd. Each cell was shaken and relaxed on the learned potential PET-MAD, and PBEsol then relaxed its atoms and its cell. The disorder is frozen in, and wasn't annealed. We didn't calculate whether the crystal would hold so much, or would hold it in this form, so a real film may instead have other defects, clusters or a second phase.", "our tests": "We compared about 680 of our results with about 3 defects for each 100 sites, in PBEsol, with the dilute limit by another method and program, which they needn't match exactly. In hosts with ample carriers, about 530 defects with no spin gave a median of 0.99 times that limit, with four fifths between 0.78 and 1.22 times, and all between 0.3 and 2.5. Another 70 weak scatterers, whose limit is under 5 µΩ·cm, gave 0.8 to 2.3 times, and 34 that were run with spin 0.2 to 1.9. In semimetals and other hosts with few carriers, 46 gave 0.1 to 3.3 times. That leaves out the cases that we call unresolved and ten whose guests lay in another place, and no larger amount was compared. The functionals share these errors, so their spread is no bound on them.", "lab check": "This method narrowly passed its lab check on crystals. r²SCAN (or PBEsol, for three with moments) was off by a factor of 1.32 on average, where our limit for passing is 1.35, against the measured residual resistivities of 21 crystals with 2 to 26% of vacancies or solutes. It gave 0.6 to 1.3 times the measured value, but 3.5 times for one nitride whose perfect crystal is unstable. It put in the right order all ten pairs that differ only in amount, and whose measured values differ by over 20%. None had interstitials or exchanged atoms, and none was of NiAl, TiN, Ru, Mo, Rh or Ir.", "results": {"r²SCAN": {"the residual resistivity, in µΩ·cm": 9.5, "the same from each cell alone, µΩ·cm": [8.8, 10.3, 9.3], "the same from η of 0.2 to 0.6 eV, µΩ·cm": 10.0, "the same for the perfect crystal, which should give zero, µΩ·cm": 0.0, "states at the Fermi level, per eV and atom": 1.1, "the perfect crystal's states there": 1.2}, "PBEsol": {"the residual resistivity, in µΩ·cm": 9.8, "the same from each cell alone, µΩ·cm": [9.6, 10.7, 9.1], "the same from η of 0.2 to 0.6 eV, µΩ·cm": 10.4, "the same for the perfect crystal, which should give zero, µΩ·cm": 0.0, "states at the Fermi level, per eV and atom": 1.1, "the perfect crystal's states there": 1.3}, "LDA": {"the residual resistivity, in µΩ·cm": 10.1, "the same from each cell alone, µΩ·cm": [10.3, 10.9, 9.1], "the same from η of 0.2 to 0.6 eV, µΩ·cm": 10.7, "the same for the perfect crystal, which should give zero, µΩ·cm": 0.0, "states at the Fermi level, per eV and atom": 1.1, "the perfect crystal's states there": 1.3}}, "the methods' range, as % of their mean": 6, "the resistivity over the number of defects for each 100 of all the sites, µΩ·cm": {"r²SCAN": 3.2, "PBEsol": 3.3, "LDA": 3.4}, "each element's rough share of the states at the Fermi level within the atoms' spheres, in r²SCAN, %": {"Ta": 99, "Pd": 1}, "the relaxed cells, in PBEsol": {"density, g/cm³": 17.0, "the perfect crystal's density, g/cm³": 17.1, "swelling over the perfect crystal with as many sites, % by volume (unsure by 0.5 points or more)": -0.5, "the largest principal strain of any cell against the perfect crystal, at equal volumes, % (unsure by up to 2 points)": 0.2, "rms move of the atoms from their sites, Å": 0.02, "shortest and typical distance from an atom of the first element to the nearest of the second, Å": {"Pd–Pd": [2.89, 4.72], "Pd–Ta": [2.77, 2.82], "Ta–Ta": [2.77, 2.81]}}, "the first cell": {"vectors, Å": [[-3.265, -6.533, -13.066], [3.256, -13.07, 6.537], [-14.713, -1.645, 4.911]], "atoms, Å": [["Pd", -8.19, -11.44, -4.9], ["Pd", -9.8, -16.34, 0.0], ["Pd", -4.92, -11.44, 1.63], ["Pd", -13.08, -6.55, 3.28], ["Pd", -9.82, -3.3, 3.31], ["Pd", -8.16, -1.62, 1.63], ["Ta", -9.81, -19.62, -3.25], ["Ta", -8.19, -17.98, -4.86], ["Ta", -6.56, -16.34, -6.53], ["Ta", -6.54, -19.6, -3.25], ["Ta", -4.93, -17.98, -4.89], ["Ta", -3.29, -16.34, -6.53], ["Ta", -1.64, -14.7, -8.16], ["Ta", -1.64, -17.97, -4.9], ["Ta", -14.71, -14.71, -4.9], ["Ta", -13.08, -13.07, -6.54], ["Ta", -14.7, -17.98, -1.62], ["Ta", -13.07, -16.35, -3.25], ["Ta", -11.43, -14.7, -4.89], ["Ta", -9.82, -13.08, -6.54], ["Ta", -8.19, -11.43, -8.18], ["Ta", -6.54, -9.8, -9.8], ["Ta", -4.88, -8.17, -11.44], ["Ta", -13.07, -19.6, 0.01], ["Ta", -11.44, -17.99, -1.63], ["Ta", -9.8, -16.33, -3.28], ["Ta", -8.18, -14.7, -4.89], ["Ta", -6.55, -13.08, -6.55], ["Ta", -4.92, -11.44, -8.16], ["Ta", -3.26, -9.81, -9.81], ["Ta", -8.18, -18.0, -1.65], ["Ta", -6.56, -16.34, -3.26], ["Ta", -4.93, -14.7, -4.89], ["Ta", -3.29, -13.07, -6.53], ["Ta", -1.63, -11.43, -8.15], ["Ta", -4.93, -17.97, -1.63], ["Ta", -3.29, -16.34, -3.26], ["Ta", -1.66, -14.7, -4.9], ["Ta", 0.0, -16.34, -3.27], ["Ta", -16.33, -9.82, -6.54], ["Ta", -14.7, -8.17, -8.15], ["Ta", -14.72, -11.45, -4.9], ["Ta", -13.06, -9.83, -6.51], ["Ta", -11.45, -8.17, -8.17], ["Ta", -14.7, -14.72, -1.62], ["Ta", -13.07, -13.07, -3.26], ["Ta", -11.45, -11.44, -4.89], ["Ta", -9.84, -9.8, -6.55], ["Ta", -8.2, -8.18, -8.17], ["Ta", -6.54, -6.54, -9.8], ["Ta", -13.08, -16.35, 0.0], ["Ta", -11.45, -14.7, -1.63], ["Ta", -9.82, -13.08, -3.24], ["Ta", -6.55, -9.8, -6.54], ["Ta", -4.91, -8.17, -8.16], ["Ta", -3.25, -6.53, -9.81], ["Ta", -11.44, -17.99, 1.65], ["Ta", -8.18, -14.69, -1.65], ["Ta", -6.54, -13.07, -3.25], ["Ta", -4.9, -11.44, -4.91], ["Ta", -3.28, -9.8, -6.52], ["Ta", -16.34, -9.81, -3.25], ["Ta", -8.17, -17.99, 1.64], ["Ta", -6.54, -16.33, 0.0], ["Ta", -4.92, -14.7, -1.62], ["Ta", -3.29, -13.07, -3.26], ["Ta", -1.63, -11.44, -4.9], ["Ta", -3.27, -16.33, 0.0], ["Ta", -1.65, -14.7, -1.63], ["Ta", 0.0, -13.07, -3.26], ["Ta", -0.01, -16.34, 0.01], ["Ta", -14.7, -8.18, -4.9], ["Ta", -13.07, -6.57, -6.55], ["Ta", -14.71, -11.45, -1.61], ["Ta", -13.07, -9.82, -3.24], ["Ta", -11.44, -8.19, -4.9], ["Ta", -9.82, -6.54, -6.53], ["Ta", -13.07, -13.09, 0.01], ["Ta", -11.43, -11.45, -1.62], ["Ta", -9.82, -9.8, -3.25], ["Ta", -8.18, -8.16, -4.9], ["Ta", -6.55, -6.55, -6.53], ["Ta", -4.9, -4.9, -8.17], ["Ta", -13.07, -16.35, 3.28], ["Ta", -11.44, -14.71, 1.65], ["Ta", -9.8, -13.06, 0.01], ["Ta", -8.18, -11.44, -1.6], ["Ta", -6.54, -9.8, -3.25], ["Ta", -4.92, -8.18, -4.9], ["Ta", -3.27, -6.54, -6.53], ["Ta", -9.8, -16.34, 3.29], ["Ta", -8.16, -14.69, 1.65], ["Ta", -6.57, -13.08, -0.01], ["Ta", -4.93, -11.44, -1.65], ["Ta", -3.29, -9.81, -3.26], ["Ta", -1.63, -8.17, -4.89], ["Ta", -6.56, -16.33, 3.26], ["Ta", -4.93, -14.72, 1.61], ["Ta", -3.28, -13.07, 0.0], ["Ta", -1.65, -11.44, -1.62], ["Ta", -14.71, -11.44, 1.66], ["Ta", -1.66, -14.69, 1.64], ["Ta", -0.01, -13.07, 0.01], ["Ta", 1.63, -14.71, 1.65], ["Ta", -16.33, -6.54, -3.26], ["Ta", -14.7, -8.17, -1.61], ["Ta", -13.06, -6.53, -3.28], ["Ta", -13.07, -9.8, 0.02], ["Ta", -11.44, -8.17, -1.61], ["Ta", -9.81, -6.54, -3.26], ["Ta", -8.19, -4.91, -4.91], ["Ta", -13.08, -13.1, 3.29], ["Ta", -11.46, -11.45, 1.65], ["Ta", -9.81, -9.79, 0.01], ["Ta", -8.18, -8.17, -1.63], ["Ta", -6.56, -6.55, -3.26], ["Ta", -4.91, -4.9, -4.89], ["Ta", -11.43, -14.72, 4.91], ["Ta", -9.8, -13.09, 3.27], ["Ta", -8.2, -11.45, 1.65], ["Ta", -6.56, -9.8, 0.0], ["Ta", -4.92, -8.18, -1.61], ["Ta", -3.27, -6.54, -3.26], ["Ta", -1.62, -4.9, -4.89], ["Ta", -9.79, -16.35, 6.59], ["Ta", -8.17, -14.72, 4.93], ["Ta", -6.55, -13.08, 3.29], ["Ta", -3.28, -9.8, 0.0], ["Ta", -1.64, -8.17, -1.63], ["Ta", -4.93, -14.7, 4.89], ["Ta", -3.29, -13.08, 3.28], ["Ta", -1.64, -11.44, 1.64], ["Ta", -0.01, -9.8, 0.0], ["Ta", -1.66, -14.7, 4.91], ["Ta", -0.02, -13.07, 3.27], ["Ta", -13.06, -13.09, 6.56], ["Ta", -14.69, -4.91, -1.62], ["Ta", -14.72, -8.19, 1.65], ["Ta", -13.07, -6.54, 0.0], ["Ta", -11.44, -4.9, -1.62], ["Ta", -13.08, -9.83, 3.28], ["Ta", -11.44, -8.18, 1.64], ["Ta", -9.82, -6.52, 0.04], ["Ta", -8.18, -4.89, -1.6], ["Ta", -6.55, -3.26, -3.26], ["Ta", -11.44, -11.45, 4.91], ["Ta", -9.81, -9.82, 3.28], ["Ta", -8.19, -8.17, 1.66], ["Ta", -6.56, -6.53, 0.01], ["Ta", -4.93, -4.9, -1.63], ["Ta", -3.27, -3.27, -3.26], ["Ta", -11.44, -14.73, 8.2], ["Ta", -9.8, -13.08, 6.55], ["Ta", -8.17, -11.44, 4.9], ["Ta", -6.55, -9.8, 3.28], ["Ta", -4.92, -8.15, 1.64], ["Ta", -3.28, -6.54, 0.01], ["Ta", -1.65, -4.9, -1.63], ["Ta", -8.16, -14.73, 8.19], ["Ta", -6.56, -13.07, 6.53], ["Ta", -4.92, -11.45, 4.92], ["Ta", -3.28, -9.8, 3.28], ["Ta", -1.65, -8.17, 1.64], ["Ta", -0.01, -6.54, 0.01], ["Ta", -3.3, -13.08, 6.53], ["Ta", -1.67, -11.44, 4.9], ["Ta", -0.02, -9.8, 3.27], ["Ta", -0.02, -13.07, 6.54], ["Ta", 1.63, -11.44, 4.9], ["Ta", -14.71, -4.91, 1.65], ["Ta", -11.44, -4.91, 1.64], ["Ta", -9.8, -3.27, 0.01], ["Ta", -13.08, -9.81, 6.54], ["Ta", -11.44, -8.18, 4.91], ["Ta", -9.8, -6.54, 3.27], ["Ta", -8.19, -4.89, 1.65], ["Ta", -6.54, -3.28, -0.01], ["Ta", -11.44, -11.45, 8.18], ["Ta", -9.81, -9.81, 6.54], ["Ta", -8.19, -8.16, 4.9], ["Ta", -6.54, -6.52, 3.28], ["Ta", -4.93, -4.87, 1.62], ["Ta", -3.27, -3.27, 0.0], ["Ta", -1.64, -1.64, -1.63], ["Ta", -9.79, -13.08, 9.81], ["Ta", -8.16, -11.46, 8.18], ["Ta", -6.54, -9.81, 6.52], ["Ta", -4.92, -8.17, 4.9], ["Ta", -3.29, -6.54, 3.27], ["Ta", -1.63, -4.9, 1.62], ["Ta", 0.01, -3.27, 0.01], ["Ta", -1.65, -8.17, 4.9], ["Ta", 0.0, -6.53, 3.26], ["Ta", -13.07, -3.27, 3.27], ["Ta", -13.08, -6.55, 6.55], ["Ta", -11.43, -4.9, 4.91], ["Ta", -8.16, -4.92, 4.92], ["Ta", -6.55, -3.27, 3.27], ["Ta", -4.9, -1.64, 1.64], ["Ta", -14.69, -1.66, 4.9]]}, "run_times": ["relaxations with the learned potential PET-MAD, and not DFT, 4 runs (200 atoms): 24 to 104 s each on 4 vCPUs (AMD EPYC).", "PBEsol test for moments, in VASP, 3 runs (200 atoms): 1,544 to 3,569 s each on 32 vCPUs (AMD EPYC).", "PBEsol relaxation, in VASP, 6 runs (200 atoms): 259 to 2,992 s each on 32 vCPUs (AMD EPYC, Intel Xeon).", "r²SCAN single point with optical matrix elements, in VASP, 6 runs (200 atoms): 3,384 to 4,150 s each on 32 vCPUs (AMD EPYC, Intel Xeon).", "PBEsol single point with optical matrix elements, in VASP, 6 runs (200 atoms): 925 to 3,454 s each on 32 vCPUs (AMD EPYC, Intel Xeon).", "LDA single point with optical matrix elements, in VASP, 6 runs (200 atoms): 1,363 to 3,168 s each on 32 vCPUs (AMD EPYC, Intel Xeon)."]}